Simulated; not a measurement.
{"formula": "CeMnAsO", "space_group": "P4/nmm", "property": "orbital make-up of the electronic states", "method": {"name": "r²SCAN, with Löwdin's projections of the states", "program": "our DFT code", "known_error": "In our tests on 61 crystals, our DFT code and VASP agreed within 0.05 eV on a centre and 1 point on a share nine times in ten, but another choice of orbitals often changes a share by 10 to 60% of itself, and typically moves a centre by 0.1 eV, or by 0.3 for an early metal's d and 0.7 for a metal's p."}, "notes": ["Our DFT code projects the states on free atoms' orbitals, made orthogonal by Löwdin's method, and our own script averages over energy, so counts and shares are approximate.", "A shell's centre is the mean energy of the middle 80% of its filled states, over all its element's atoms, and its marks are the means around their 10% and 90% points. Its count includes its share of the bonds, so a formally empty shell has one too.", "What a shell has below the lowest energy that is counted, as in the 2s bands of N, O and F, is left out, so its count can be short.", "Energies are from the valence-band top, and states are counted down to −12 eV, or −17 for As 4s. A shell may have gaps between its marks, so its centre is a mean and needn't be a level. Weight in a distant band can pull a mark far out, and the centre too.", "The shares of the highest filled and the lowest empty state are means over any states that are degenerate with them. Those within 0.3 eV can differ, since a flatter band nearby can outweigh that state.", "The rest of the states lies in shells that aren't named, such as most elements' outer s, or in no orbital, as between the atoms. Most metals' empty p shells aren't projected on, so their neighbours' counts and shares take in part of that weight.", "The d shell of Ce is wide enough to take in part of the neighbours' states, so its weight in the filled states can be too high.", "These states are calculated without spin–orbit coupling, which would split Ce 4f.", "The remaining notes are on the crystal's structure and ground state.", "r²SCAN leaves the 4f electron of trivalent Ce at the Fermi level, which can make an insulator a metal. A partly filled 4f shell has several states in r²SCAN, and a calculation can end in one that is up to 0.1 eV per atom above the lowest.", "Beside the open 4f shell of trivalent Ce, Eu or Yb, the gap in r²SCAN usually opens at the 4f levels, and was 4 to 8 times too narrow in our tests on five oxides.", "r²SCAN can choose the wrong magnetic order, or give one to a crystal that really has none."], "caution": "The crystal's structure or ground state is in some doubt; see the notes after the results.", "values": {"filled_shells": {"Ce 5d": {"electrons_per_atom": 1.4, "centre_eV": -4.85, "lower_mark_eV": -7.0, "upper_mark_eV": -2.5}, "Ce 4f": {"electrons_per_atom": 1.2, "centre_eV": -0.57, "lower_mark_eV": -4.2, "upper_mark_eV": -0.1}, "Mn 3d": {"electrons_per_atom": 5.5, "centre_eV": -3.73, "lower_mark_eV": -5.0, "upper_mark_eV": -1.8}, "As 4s": {"electrons_per_atom": 1.7, "centre_eV": -11.64, "lower_mark_eV": -12.2, "upper_mark_eV": -8.6}, "As 4p": {"electrons_per_atom": 4.2, "centre_eV": -3.45, "lower_mark_eV": -5.5, "upper_mark_eV": -1.5}, "O 2p": {"electrons_per_atom": 4.7, "centre_eV": -4.74, "lower_mark_eV": -5.5, "upper_mark_eV": -3.7}}, "shares_within_0.3_eV_of_the_valence_band_top_percent": {"Ce 4f": 93, "Mn 3d": 3, "Ce 5d": 2, "O 2p": 1, "As 4p": 1, "the rest": 1}, "shares_within_0.3_eV_of_the_conduction_band_bottom_percent": {"Mn 3d": 56, "Ce 4f": 14, "Ce 5d": 14, "As 4p": 2, "O 2p": 1, "the rest": 12}, "shares_of_the_highest_filled_state_percent": {"Ce 4f": 92, "O 2p": 3, "As 4p": 3, "Mn 3d": 1, "Ce 5d": 1}, "shares_of_the_lowest_empty_state_percent": {"Mn 3d": 64, "Ce 5d": 15, "O 2p": 3, "Ce 4f": 1, "the rest": 16}}, "structure": {"origin_choice": 2, "cell": {"a": 4.082, "c": 8.903}, "sites": [["Ce", "2c", 0.25, 0.25, 0.3672], ["Mn", "2a", 0.75, 0.25, 0], ["As", "2c", 0.25, 0.25, 0.8307], ["O", "2b", 0.75, 0.25, 0.5]], "relaxed_in": "r²SCAN", "starting_structure": "a calculated one from the Materials Project"}, "ground_state": {"method": "r²SCAN", "program": "our DFT code", "energy_above_hull_meV_per_atom": 0, "magnetic_order": "antiferromagnetic"}, "notes_on_the_results": {"notes": ["The remaining notes are on the crystal's structure and ground state.", "In its magnetic order, a distortion shifts atoms by up to 0.02 Å, which is averaged out in the structure that is given."]}, "run_times": {"this_property": ["Our DFT code, r²SCAN single point with density of states (8 atoms, 196 k-points, 1,372-point k-mesh for the density of states, spin-polarised): 61 s on 16 vCPUs (AMD EPYC)."]}}